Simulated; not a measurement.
{"property": "binding of a point defect to a dislocation", "host": "Si", "host_structure": "diamond-cubic", "dislocation": "90° Shockley partial", "burgers_vector": "1/6⟨112⟩, 2.22 Å long", "line": "⟨110⟩", "glide_plane": "{111}", "form": "glide set, with the double-period reconstruction", "defect": "interstitial Li", "series": ["Interstitials at the 90° Shockley partial (double period) in Si, by defect", "Interstitial Li at the dislocations of Si, by dislocation", "Interstitial Li at the 90° Shockley partial (double period) in diamond-cubic elements, by host"], "definition": "The defect's energy in the perfect crystal less that at its best place found at the core, each over the same cell without it, so that a positive value means attraction. The defect is defined by the atoms added and removed, and may take any shape. The main value has the Fermi level at the middle of each method's own gap, and on each side the charge that HSE06 makes stable there, among those found. The cores' own bands keep their filling.", "cell": "A periodic cell of 576 atoms, 15.4 Å long along the line, has two straight dislocations of opposite sign, joined by a ribbon of intrinsic stacking fault. Each lies 19 Å from the nearest other, and the cell was strained to cancel its mean stress, except along the line. One dislocation takes the defect.", "method": "Plane-wave PAW DFT in our DFT code, at 0 K, with no vibrations or spin–orbit coupling. Every run has a cutoff of 330 eV (the middle of its fade, and below the program's default for many elements) and Gaussian smearing of 0.01 eV. r²SCAN relaxed the structures, at its own lattice. The values in HSE06 and a dielectric-dependent r²SCAN hybrid (8.5% exact exchange, which is 1/ε∞ in r²SCAN) are single points on those. Each supercell's energy follows our DFT code's search for lower electronic states, magnetic ones included. The reference is a perfect supercell of 576 atoms with the same length along the line. Forces are under 0.02 eV/Å, at the k-point (¼, ¼, ¼). Charged cells have Kumagai and Oba's correction, with r²SCAN's static permittivity (a mean of 11.7), and the two cells are aligned by the potential at the atoms farthest from the cores. A charge counts only where our own test finds its carriers bound to the defect, and not spread through the cell or along a core. A carrier that only a hybrid's own relaxation would trap is missed.", "search": "At the core the learned potential PET-MAD made 96 relaxations, from unlike hollows and other places and from random leaps. At each charge of the main search another learned potential relaxed 76 starts. In 56 more in all, the interstitial had changed places with a near atom. DFT relaxed 9 structures: the lowest of those, and at other charges its own lowest. The perfect crystal was searched likewise, with 2 in DFT.", "known_errors": "This kind of calculation missed its small check against measurements. In Si, r²SCAN binds neutral O 44% and neutral B 90% more strongly than measured, and neutral Au 53% more weakly, though measurements average over sites. A weaker check of sites, mostly against images of nitride alloys, passed with 9 of 10: in eight cases in GaN, AlN and diamond (four from one experiment) r²SCAN puts the solute on the observed side of the core, as its size alone would, and in GaN it picks the dislocation that gathers more Al, but not the one that gathers more Mg. Binding energies in other hosts, and the charge levels, are unchecked. In 15 repeats, a cell with 1.8 times the atoms changed r²SCAN's binding by 0.025 eV (3%) on average, and by up to 0.08 eV (20%) for a charged dopant in GaAs. In 5, a longer line changed it by 0.016 eV (1%) on average. In 29 random cases, two searches from different seeds, one twice as wide and neither with exchanges of atoms, gave main values within 0.05 eV in 25. For a vacancy and an interstitial in SiC they differed by 0.6 and 0.7 eV (19 and 66%). In 6 cases the energy at some charge differed by over 0.1 eV, so the other charges and the levels are less sure. On 67 bindings in 14 semiconductors, r²SCAN in VASP differed by 0.024 eV (2%) on average, and at most by 0.18 eV (43%), for Cu in InP. That leaves out five in which VASP ended in another spin state, and those in which it gave no value. In 58 tests of r²SCAN, PBEsol and RPBE on small cells, these settings gave forces within 0.5% of those at 600 eV with the default cores.", "charge": {"at_the_core": 1, "in_the_perfect_crystal": 1}, "binding_energy_eV": {"r²SCAN": 0.33, "HSE06": 0.3, "dielectric-dependent r²SCAN hybrid": 0.32}, "agreement": "All find attraction. They span 0.03 eV, or 9% of their mean size.", "by_charge": {"+3": {"r²SCAN at the core": "leaves holes in a band", "r²SCAN in the perfect crystal": "not calculated"}, "+1": {"r²SCAN at the core": "10 Si at 2.62–3.11 Å, 0.0 μB", "r²SCAN in the perfect crystal": "10 Si at 2.44–2.75 Å, 0.0 μB", "binding_eV": {"r²SCAN": 0.33, "HSE06": 0.3}}, "0": {"r²SCAN at the core": "leaves electrons in a band", "r²SCAN in the perfect crystal": "leaves electrons in a band"}, "−1": {"r²SCAN at the core": "leaves electrons in a band", "r²SCAN in the perfect crystal": "not calculated"}}, "charge_levels": {"about": "Transitions between the charges that count, in eV above the perfect crystal's valence edge, so with no shallow, hydrogen-like ones. HSE06 has only the charges that r²SCAN makes stable in or near its gap, at the core or in the crystal. The core's are given only within the window in which the clean core stays neutral, as judged by the clean array's bands and by opening a bond to trap two carriers.", "r²SCAN": {"crystal's_gap": 0.77, "in_the_perfect_crystal": "none found", "window": [0.07, 0.59], "at_the_core": "none found", "binding_eV_with_the_Fermi_level_at_the_window's_ends": [0.33, 0.33]}, "HSE06": {"crystal's_gap": 1.15, "in_the_perfect_crystal": "none found", "window": [0.09, 0.97], "at_the_core": "none found", "binding_eV_with_the_Fermi_level_at_the_window's_ends": [0.3, 0.3]}}, "by_place": {"about": "r²SCAN's binding at each unlike place that it relaxed, with the charge +1 there and in the perfect crystal.", "columns": ["x from the core's middle (Å)", "y", "the clean site's volume (% over the crystal's)", "nearest atoms", "binding (eV)"], "rows": [[1.4, 1.3, 3.4, "10 Si at 2.62–3.11 Å", 0.33], [-1.3, 1.0, 3.1, "10 Si at 2.53–3.10 Å", 0.32], [-1.5, -0.8, 0.2, "9 Si at 2.47–3.07 Å", 0.21], [1.9, -1.4, 0.0, "8 Si at 2.48–2.85 Å", 0.21], [-2.1, 1.8, 4.5, "9 Si at 2.50–3.06 Å", 0.17]]}, "structures_in_r²SCAN": {"about": "Of the main states. Atoms are given in Å from the guest, with z along the line, and at the core y normal to {111}. The crystal's nearest neighbours are 2.36 Å apart. An interstitial's clean site is the six nearest atoms of the clean cell. A Löwdin charge depends on its basis, and suits only a comparison of the two places.", "clean_core": {"period_ang": 7.7, "in_7.70_ang_of_line": {"rings_of_3_4_5_or_7_atoms": {"5": 4, "7": 8}, "atoms_without_their_four_usual_neighbours": {}}, "shortest_and_longest_bonds_ang": {"Si–Si": [2.31, 2.46]}, "least_and_greatest_bond_angle_deg": [94, 134]}, "at_the_core": {"ang_from_the_core's_middle": 1.9, "side": "away from the extra half-plane (stretched)", "clean_site's_Voronoi_volume_percent_over_the_crystal's": 3.4, "electron's_potential_energy_at_the_clean_site_over_the_far_atoms'_eV": -0.16, "nearest_atoms": "10 Si at 2.62–3.11 Å", "host_atoms_that_moved_over_0.3_bonds": 0, "Lowdin_charge_e": 0.75, "moment_added_to_the_cell_muB": 0.0, "charge_correction_eV": 0.07, "atoms": ["Li 0.00 0.00 0.00", "Si 2.49 -0.84 -0.04", "Si -2.08 -0.85 -1.45", "Si -0.64 -0.82 2.48", "Si 2.19 1.56 0.10", "Si -1.49 1.49 -1.72", "Si -1.96 -1.81 0.80", "Si -1.20 1.51 2.18", "Si 0.90 2.22 -1.81", "Si 1.58 -1.60 1.99", "Si 1.51 -1.77 -2.07", "Si 1.03 2.34 2.06", "Si -2.53 2.25 0.25", "Si -0.71 -1.78 -3.08"]}, "in_the_perfect_crystal": {"nearest_atoms": "10 Si at 2.44–2.75 Å", "host_atoms_that_moved_over_0.3_bonds": 0, "Lowdin_charge_e": 0.75, "moment_added_to_the_cell_muB": 0.0, "charge_correction_eV": 0.07, "atoms": ["Li 0.00 0.00 0.00", "Si 1.15 -0.81 -1.99", "Si 0.00 2.44 0.00", "Si -2.30 -0.81 0.00", "Si 1.15 -0.81 1.99", "Si -2.24 1.58 0.00", "Si 1.12 1.58 -1.94", "Si -1.12 -1.59 -1.94", "Si 1.12 1.58 1.94", "Si -1.12 -1.59 1.94", "Si 2.24 -1.59 0.00"]}}, "run_times": ["r²SCAN relaxation of the host alone in the dipole's cell, with a search for lower electronic states, in our DFT code (576 atoms): 339 s on 32 vCPUs (AMD EPYC).", "a search of a defect's sites and shapes, with the learned potential PET-MAD, 2 runs (576 atoms): 196 to 388 s each on 16 vCPUs (AMD EPYC, Intel Xeon).", "r²SCAN relaxation of the defect in the dipole's cell, with a search for lower electronic states, in our DFT code, 9 runs (577 atoms): 25 to 50 s each on one H100.", "relaxations with a learned potential, and not DFT, 10 runs (577 atoms): 4 to 19 s each on one shared H100.", "HSE06 single point of the defect in the dipole's cell, with a search for lower electronic states, in our DFT code (577 atoms): 47 s on one H100.", "HSE06 single point of the host alone in the dipole's cell, with a search for lower electronic states, in our DFT code (576 atoms): 44 s on one H200.", "r²SCAN relaxation of carriers that the clean core traps, in the dipole's cell, with a search for lower electronic states, in our DFT code, 2 runs (576 atoms): 328 to 339 s each on 32 vCPUs (AMD EPYC).", "dielectric-dependent r²SCAN hybrid single point of the defect in the dipole's cell, with a search for lower electronic states, in our DFT code (577 atoms): 61 s on one H100.", "dielectric-dependent r²SCAN hybrid single point of the host alone in the dipole's cell, with a search for lower electronic states, in our DFT code (576 atoms): 54 s on one H200.", "r²SCAN relaxation of the host alone in the perfect supercell, with a search for lower electronic states, in our DFT code (576 atoms): 321 s on 32 vCPUs (AMD EPYC).", "r²SCAN relaxation of the defect in the perfect supercell, with a search for lower electronic states, in our DFT code, 2 runs (577 atoms): 25 to 32 s each on one H100.", "HSE06 single point of the defect in the perfect supercell, with a search for lower electronic states, in our DFT code (577 atoms): 47 s on one H100.", "HSE06 single point of the host alone in the perfect supercell, with a search for lower electronic states, in our DFT code (576 atoms): 47 s on one H100.", "dielectric-dependent r²SCAN hybrid single point of the defect in the perfect supercell, with a search for lower electronic states, in our DFT code (577 atoms): 60 s on one H100.", "dielectric-dependent r²SCAN hybrid single point of the host alone in the perfect supercell, with a search for lower electronic states, in our DFT code (576 atoms): 56 s on one H200."]}